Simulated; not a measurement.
{"step": "Zr(CH3O)* → Zr* + CH3O*", "face": "D0₂₃-ZrAl₃(110)", "about": "Part of a network of reactions for the thermal atomic layer deposition of ZrAl3 on itself. The slab was cut from the crystal at rev-vdW-DF2's lattice (a = 4.007, c = 17.296 Å), and is 8.6 Å thick, with its lowest 57% of atoms held and Al outermost. In rev-vdW-DF2 it had the lowest surface energy of 26 endings of 5 low-index faces that aren't polar, each in its smallest cell, at chemical potentials midway between those of the film's equilibria with its two neighbouring solids. In rev-vdW-DF2's tests of this slab with Cl, CO and an adatom, a finer k-mesh than the energies' moved an energy of adsorption by up to 0.03 eV (1.9%), a wider cell (where the site was the same) by 0.01 eV (0.7%), and more held layers by 0.05 eV (3.6%), where the percentages are of those energies' mean size. The film is taken to be this form of the crystal, though it may grow in another, or be amorphous.", "method": "Plane-wave PAW DFT in our DFT code. rev-vdW-DF2 made the structures and vibrations, from starts that learned potentials proposed, and r²SCAN+rVV10, optB88-vdW and RPBE are single points on those structures. optB88-vdW is close kin to rev-vdW-DF2, so their agreement shows little, and RPBE has no dispersion, so it binds large fragments too weakly. A star marks what is adsorbed. Each fragment is alone in its cell on a clean face, where a film that grows is crowded and rough. Energies are electronic, with no zero-point energy unless they say so. The slab is Al66Zr18, with its lowest 48 atoms held, in a cell of 1.47 nm² by 25 Å, with a dipole correction. Its k-mesh is 2×2 shifted for structures and 3×3 shifted for energies, which are extrapolated from a Gaussian smearing of 0.2 eV. Each energy had a search for lower electronic states. rev-vdW-DF2's also tested for a magnet, and the other methods have spin only where it found one. Wavenumbers are with the slab held still, so by the reduced mass the stretch of a bond to one of its atoms is too low, by up to about half where that atom is much the lighter. Reactants and products are each at their lowest found, and apart, from runs that aren't among those timed here. Atoms count as bonded within 1.22 times the sum of their covalent radii plus 0.1 Å, and hollows of different stacking aren't told apart.", "search": "The learned potential PET-MAD began 18 scans and 40 guesses with the bonds half made, and refined the lowest, which it also tried at 24 other places. Another learned potential climbed from 32 copies of the lowest tops. DFT tried 3 of the lowest paths, and a lower one may exist. Moves between sites and conformers are taken to be faster than the step. One calculator jumped between all these structures, which is the likely cause of any warning on its trajectory's energy.", "known_errors": ["Against 15 barriers of small molecules on Ru, Rh, Ir and NiAl, derived from measurements (three are those of functionals that match molecular beams, one of them RPBE), the mean absolute error was 0.41 eV (46% of the mean size) in rev-vdW-DF2, 0.50 (55%) in r²SCAN+rVV10, 0.35 (39%) in optB88-vdW and 0.16 (18%) in RPBE. On average rev-vdW-DF2 put the 7 from the gas 0.56 eV (77%) too low, the 5 splittings on the surface 0.29 eV (31%) too low and the 3 recombinations 0.28 eV (22%) too high. In rev-vdW-DF2, 29 differences between them of over 0.2 eV (0.87 on average) were 58% off, and 86% had the right sign. So rev-vdW-DF2 missed our pass mark (0.2 eV and 25%, with differences under 50% off and 85% right in sign). RPBE met it. Trends between faces are barely tested. No measured case had a halogen, a precursor or a large ligand, or was on Mo or a silicide.", "In all 26 whole reactions that were checked against tabulated enthalpies (of metal halides, carbonyls and RuO₄), all four methods put the way from the gaseous precursor to the film too far uphill, by a mean 1.6 to 1.9 eV a molecule (47% to 57% of the mean size). Their spread doesn't show this error, and how it's shared among the steps is unknown.", "A random 162 steps were searched again on PET-MAD alone, about three times as hard and from another seed. In rev-vdW-DF2 its top was over 0.1 eV lower (about 14% of a typical barrier) in 24, and that much higher in 11. Only 10 of the lower ones were converged saddles that lead to the products, and those were at most 0.5 eV lower.", "As a test of the program alone, VASP made r²SCAN+rVV10 single points on the same structures for 1099 steps of smaller fragments without spin. Its barriers differed from our DFT code's by a mean 0.004 eV (0.6% of their mean size), and by at most 0.03."], "outcome": "The top is a saddle that was converged on DFT's forces, with a negative curvature along its mode. DFT relaxations from its two sides gave the structures before and after it. Those could stop at 0.05 eV/Å, so either may be a shelf and no true minimum.", "top_above_the_reactants_eV": {"rev-vdW-DF2": 1.38, "r²SCAN+rVV10": 1.48, "optB88-vdW": 1.37, "RPBE": 1.62, "range": "0.25 eV, 17% of their mean size (0.11 eV without RPBE)"}, "reaction_energy_eV": {"rev-vdW-DF2": 0.47, "r²SCAN+rVV10": 0.41, "optB88-vdW": 0.46, "RPBE": 0.72, "range": "0.31 eV, 60% of their mean size (0.06 eV without RPBE)", "signs": "agree"}, "rates": {"about": "By transition-state theory, at kT/h over the highest in free energy of the top and the two sides, with no tunnelling, diffusion or count of equivalent paths. Where two fragments meet, a constant is per site, and is to be multiplied by both coverages. The adsorbate's atoms vibrate harmonically on a rigid slab, with imaginary modes and those under 50 cm⁻¹ raised to that, which understates the entropy of what is loosely bound.", "°C": [200, 300, 400], "forward": {"rev-vdW-DF2_zero_point_change_to_the_top_eV": -0.02, "rev-vdW-DF2_prefactor_over_the_top_at_300_°C_per_s": "5.4e+11", "log10_rate_constant_per_s": {"rev-vdW-DF2": [-2.8, -0.3, 1.5], "r²SCAN+rVV10": [-3.9, -1.1, 0.8], "optB88-vdW": [-2.7, -0.2, 1.6], "RPBE": [-5.3, -2.3, -0.2], "range": [2.6, 2.1, 1.8], "range_without_RPBE": [1.2, 0.9, 0.8]}}, "backward": {"rev-vdW-DF2_zero_point_change_to_the_top_eV": -0.03, "rev-vdW-DF2_prefactor_over_the_top_at_300_°C_per_s": "7.2e+12", "log10_rate_constant_per_s": {"rev-vdW-DF2": [3.4, 5.0, 6.2], "r²SCAN+rVV10": [1.7, 3.7, 5.1], "optB88-vdW": [3.5, 5.1, 6.3], "RPBE": [3.6, 5.3, 6.4], "range": [1.9, 1.6, 1.3], "range_without_RPBE": [1.8, 1.4, 1.2]}}}, "in_rev-vdW-DF2": {"apart": {"Zr(CH3O)*": "Zr to 5 Al", "Zr*": "Zr to 5 Al and 2 Zr", "CH3O*": "O to 2 Al"}, "along_the_path": {"before": {"eV_against_the_top_on_the_structures_mesh": -0.98, "parting_Zr1–O6_Å": 2.11, "bonded": "Zr to 5 Al and 1 Zr; O to 1 Al"}, "top": {"eV_against_the_top_on_the_structures_mesh": 0.0, "parting_Zr1–O6_Å": 3.07, "bonded": "Zr to 5 Al and 1 Zr; O to 1 Al"}, "after": {"eV_against_the_top_on_the_structures_mesh": -0.31, "parting_Zr1–O6_Å": 3.87, "bonded": "Zr to 5 Al and 1 Zr; O to 2 Al"}}, "at_the_top": {"bonds_to_the_slab_Å": {"Zr1–Al(s)": [2.66, 2.79, 2.84, 2.87, 2.87], "Zr1–Zr(s)": [3.76], "O6–Al(s)": [1.86]}, "own_bonds_Å": {"C2–H3": 1.1, "C2–H4": 1.1, "C2–H5": 1.1, "C2–O6": 1.44}, "bader_charge_e": -0.29, "bader_charges_e": {"Zr1": 0.62, "C2": 0.45, "H3": 0.0, "H4": -0.01, "H5": 0.01, "O6": -1.37}, "work_function_eV": {"clean": 4.21, "with_it": 3.71}, "d_band_centre_of_the_bonded_atoms_when_clean_eV": 1.24, "largest_move_of_a_slab_atom_Å": 0.42, "wavenumbers_cm-1": "161i 77 92 104 140 156 179 202 383 954 1125 1130 1407 1433 1439 2893 2952 2982", "structure_Å": "Zr1 0.00 0.00 1.12; C2 -0.58 3.71 2.44; H3 0.02 3.69 3.36; H4 -1.55 3.21 2.62; H5 -0.79 4.76 2.16; O6 0.15 3.06 1.38; Zr(s) 2.01 1.81 -1.50; Al(s) -0.04 -0.11 -1.54; Al(s) 0.50 -2.62 0.15; Al(s) 2.51 -0.61 0.08; Al(s) -0.63 2.46 -0.21; Al(s) -2.54 0.40 -0.16"}}, "run_times": ["a search for a fragment's poses with the learned potential PET-MAD (90 atoms): 628 s on 16 vCPUs (AMD EPYC).", "a search for a step's saddles with the learned potential PET-MAD (90 atoms): 2,526 s on 16 vCPUs (Intel Xeon).", "rev-vdW-DF2 search for a saddle and its ends in our DFT code, with the learned potential PET-MAD choosing the steps (90 atoms): 1,322 s on 16 vCPUs (Intel Xeon).", "rev-vdW-DF2 relaxation of a slab in our DFT code (84 atoms): 34 s on 16 vCPUs (Intel Xeon).", "rev-vdW-DF2 single point on a slab in our DFT code, with a search for lower electronic states, 3 runs (84 to 90 atoms): 63 to 858 s each on 16 vCPUs (AMD EPYC, Intel Xeon).", "r²SCAN+rVV10 single point on a slab in our DFT code, with a search for lower electronic states, 2 runs (84 to 90 atoms): 99 to 115 s each on 16 vCPUs (AMD EPYC).", "optB88-vdW single point on a slab in our DFT code, with a search for lower electronic states, 2 runs (84 to 90 atoms): 56 to 119 s each on 16 vCPUs (AMD EPYC, Intel Xeon).", "RPBE single point on a slab in our DFT code, with a search for lower electronic states, 2 runs (84 to 90 atoms): 31 to 67 s each on 16 vCPUs (AMD EPYC, Intel Xeon).", "searches for saddles and their ends with a learned potential, and not DFT (90 atoms): 29 s on one shared H100.", "rev-vdW-DF2 force constants of an adsorbate by finite differences in our DFT code (90 atoms): 604 s on 16 vCPUs (AMD EPYC)."]}